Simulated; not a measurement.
{"material": "amorphous In₅₇Zn₂₂Sn₁₃Ga₈ oxide", "nominal_atomic_percent": {"Ga": 3.26, "In": 23.22, "O": 59.27, "Sn": 5.3, "Zn": 8.96}, "how_its_cells_were_made": "The learned potential PET-MAD-S 1.6 cooled 6 melts of about 100 atoms (starting temperature 3300 to 3800 K) at 73 to 230 K/ps, with its pressure corrected to DFT's, to 45% of their starting temperature, and then to 300 K in a few ps. VASP, in r²SCAN+rVV10 without spin, then relaxed each glass's atoms and volume at 0 K. Springs kept the hot anions from pairing. So fast a quench leaves more disorder than a real glass has, and the composition may really crystallise or unmix.", "cells": 6, "density": {"method": "The volume that VASP's r²SCAN+rVV10 gave after the learned potential's quench.", "known_error": "It was 4% from the measured density (root mean square) in 45 oxide glasses and dense films.", "g_per_cm3": 6.49}, "thermal_conductivity": {"method": "Calculated by the harmonic theory of Allen and Feldman, in r²SCAN+rVV10 without spin, by our plane-wave PAW DFT code. That relaxed each cell's atoms again at its volume, to 0.003 eV/Å, and found its force constants by perturbation theory, at 500 eV and Γ. They were interpolated to 4×4×4 wavevectors, with the long-ranged forces of the Born charges. A mode's diffusivity sums its couplings to the others by the heat flux, and we gave that sum's delta function a Gaussian's standard deviation of 0.94 to 1 meV, which is four spacings of the lower half of the modes. The modes have Bose–Einstein statistics, and the structure is frozen at every temperature. Anharmonicity, the long free paths of sound waves, any electrons' heat and a film's interfaces are left out.", "known_error": "It usually reads low, and it failed its check on films. For about 55 bulk oxide glasses at room temperature, it gave a median 0.8 of the measured value, and 0.65 to 1.1 for eight in ten. About a quarter of those were measured as diffusivities, which we multiplied by our own heat capacities. For 19 oxide and nitride films the median was 0.8 too, but that range was 0.5 to 1.6, and it predicted the changes between one laboratory's films no better than assuming none. In–Zn and In–Ga–Zn oxides read 0.45 to 0.75, and no oxide of Hf or Zr could be checked. Other temperatures are nearly unchecked, and the cold values can be much lower still, as Si₃N₄'s was at 100 K.", "numerical_tests": "In tests on three to fourteen oxide cells each, other k-points, a higher cutoff or HSE06 moved the value at 300 K by under 2%. Twice the atoms moved Al₂O₃'s by 2%, and SiO₂'s by −1 ± 8%. VASP's force constants, with our own sum, agreed within 3% in two cells.", "at_300_k_w_per_m_k": 0.783, "its_standard_error_over_the_cells": 0.008, "by_cell_at_300_k_w_per_m_k": {"1": 0.796, "2": 0.764, "3": 0.797, "4": 0.806, "5": 0.766, "6": 0.768}, "thermal_diffusivity_at_300_k_mm2_per_s": 0.31, "by_temperature_w_per_m_k": {"100 K": 0.446, "150 K": 0.582, "200 K": 0.676, "250 K": 0.739, "300 K": 0.783, "400 K": 0.835, "500 K": 0.863, "600 K": 0.88}}, "minimum_thermal_conductivity": {"method": "Cahill and Pohl's formula, for comparison, with the speeds of sound from Voigt's averages of VASP's r²SCAN+rVV10 elastic constants. For those a learned potential proposed how the ions follow a strain.", "known_error": "For about 75 oxides and nitrides, the value at 300 K was a median 1.0 times the measured one, and 0.7 to 1.6 for eight in ten. Such cells' Young's moduli average about a fifth under the measured ones, so the speeds are probably a tenth low.", "longitudinal_and_transverse_speeds_km_per_s": [4.88, 2.48], "at_300_k_w_per_m_k": 0.89, "at_high_temperature_w_per_m_k": 0.99}, "thermodynamics": {"method": "Our harmonic sums over the same r²SCAN+rVV10 modes of our DFT code, at constant volume.", "known_error": "They weren't checked against measurements. They leave out anharmonicity, expansion, the glass transition and the configurational entropy.", "heat_capacity_j_per_g_k": {"100 K": 0.177, "150 K": 0.256, "200 K": 0.315, "250 K": 0.359, "300 K": 0.389, "400 K": 0.428, "500 K": 0.449, "600 K": 0.461}, "vibrational_entropy_at_300_k_j_per_k_and_mole_of_atoms": 22.2, "zero_point_energy_mev_per_atom": 61.3}, "vibrations": {"method": "Our sums over the same harmonic r²SCAN+rVV10 modes and Allen–Feldman diffusivities of our DFT code, with the cells pooled. A participation ratio is 1 where all atoms share a mode's energy equally.", "known_error": "They weren't checked against measurements. In four cells of various glasses, VASP's wavenumbers agreed within about 5 cm⁻¹ (root mean square). So small a cell describes the lowest band poorly, and overstates a localised mode's participation ratio.", "columns": ["per cent of the modes", "their mean diffusivity in mm²/s", "per cent of the conductivity at 300 K", "their mean participation ratio at Γ", "per cent of the infrared intensity at Γ, by the Born charges of every cell"], "by_wavenumber_per_cm": {"0 to 50": [2.0, 0.779, 6.5, 0.2, 0.3], "50 to 100": [9.8, 0.455, 18.0, 0.28, 1.3], "100 to 150": [12.3, 0.401, 19.6, 0.32, 2.3], "150 to 200": [9.9, 0.373, 14.3, 0.37, 4.1], "200 to 250": [8.7, 0.273, 8.8, 0.37, 6.1], "250 to 300": [6.9, 0.19, 4.7, 0.32, 7.8], "300 to 350": [6.6, 0.208, 4.6, 0.28, 11.8], "350 to 400": [6.4, 0.23, 4.6, 0.26, 13.9], "400 to 450": [6.8, 0.264, 5.3, 0.27, 18.5], "450 to 500": [6.7, 0.253, 4.6, 0.26, 11.9], "500 to 550": [6.4, 0.235, 3.7, 0.26, 7.0], "550 to 600": [6.0, 0.199, 2.7, 0.21, 5.3], "600 to 650": [5.2, 0.167, 1.8, 0.17, 4.4], "650 to 700": [3.8, 0.104, 0.7, 0.1, 3.1], "700 to 750": [1.8, 0.05, 0.2, 0.05, 1.5], "750 to 800": [0.7, 0.015, 0.0, 0.03, 0.6]}}, "dielectric_response": {"method": "Perturbation theory in r²SCAN+rVV10 by our DFT code, on a shifted 2×2×2 mesh, with the ions' part from the harmonic modes at Γ. One soft mode can dominate that part in a cell, so these are medians over every cell.", "known_error": "These weren't themselves checked against measurements. In 356 oxide cells both constants were a median 2% above those of a method in VASP, whose static constant erred by about 25% against measured oxides. That one was 1.6 to 1.8 times too high for five of nine films with much La or Zr, and only 0.4 to 0.6 of the four highest measured constants, those of Nb₂O₅, SrTa₂O₆, LaLuO₃ and a bismuth borate.", "electronic_dielectric_constant": 4.39, "static_dielectric_constant": 15.2, "mean_born_charges_e": {"Ga": 3.0, "In": 3.25, "O": -2.11, "Sn": 3.95, "Zn": 2.16}}, "notes_on_the_results": {"remarks": ["1 of the 6 melts showed Bragg peaks at first, and ended amorphous only when cooled again, faster."]}, "run_times": ["r²SCAN+rVV10 relaxation, perturbation theory with a field and Allen–Feldman sums in our DFT code, 6 runs (98 to 103 atoms): 609 to 754 s each on 16 vCPUs (AMD EPYC)."]}